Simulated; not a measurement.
{"material": "amorphous SiO₂/largely crystalline HfO₂ with an oxide layer of 50% Dy and 50% P", "family": "dipole layers between amorphous silica and largely crystalline hafnia", "design": {"dopant": "Dy", "codopant": "P", "share": 50}, "added_cations_1e14_per_cm2": {"Dy": 3.63, "P": 3.63}, "method": "Learned potentials made this structure. NEP89 quenched the two films, and PET-MAD relaxed them, and then, with every mass set to 25 u, melted the middle of the stack at 5000 K, held it at 3200 K for 4.5 ps, cooled it to 1400 K in 9 ps and then to 100 K, and relaxed it. r²SCAN in our DFT code at 500 eV (PAW, Γ point, dipole correction) then relaxed it for up to 12 steps, towards 0.12 eV/Å. Atoms tagged 0 stayed where the potentials put them, and those tagged 2 moved as one body. The undoped stacks' and crystalline oxides' values were calculated beforehand in our DFT code, with the same PAW files. A threshold shift is the vacuum step of a blank, which is the same stack with a layer of HfO₂, less this stack's. The learned potential is poor for open 4f shells, so it melted Y in place of Dy, and only the DFT relaxation tells the two apart. There Dy is trivalent, with its 4f electrons held in the core, so their levels are left out of the gap. In trials with P alone, no chain of bonds joined the silica to the hafnia in 3 of 16 cells. The shift of such a cell is that of two separate faces with the oxide between them, and not of a bonded gate stack.", "check_against_measurements": "This method missed its check: for six elements, differences between mean shifts were 0.32 V off, where 0.25 was allowed and predicting no change gives 0.44. That supports a large change's direction, and not its size. The other quantities are unchecked. Measured with Dy alone, in other stacks: about −0.25 V from a 1 nm cap, of which an unknown share reached the interface (Van Elshocht et al., Journal of Vacuum Science and Technology B 27, 209, 2009). No measured shift was compared for P.", "limits": "There is no silicon channel, gate metal or fixed charge, and the layer was put at the interface by hand. The potentials have no explicit long-range electrostatics. PET-MAD's energies favour large dipoles more than r²SCAN's do, so it probably exaggerates differences between layers. The slab's free faces can set its gap. The melt's height is fixed by an assumed volume for each oxide, which the added thickness mostly repeats.", "note": "This is one small glass. Its step scatters from glass to glass by 0.6 to 1.2 V, depending on the layer, so only the mean of many is a prediction. A state's shares are as our DFT code divides it among the atoms, and another division would give other shares.", "caution": "Some of these results are doubtful; see the notes after them.", "zero_of_the_shifts": "The blank only adds HfO₂ to HfO₂, which should shift nothing, yet its vacuum step lies 0.26 ± 0.05 V from that of the stack with no layer, for an unknown cause. So the zero of these shifts is unsure by about that much, and those from the blank were mostly more negative than the measured ones. This layer's mean shift is negative from the blank and positive from the stack with no layer, so the calculation doesn't show which way it moves a threshold.", "threshold_shift_of_all_cells_V": {"mean": -0.204, "standard_error": 0.08, "cells": 128, "mean_from_the_stack_with_no_layer": 0.061}, "r2SCAN": {"vacuum_step_hafnia_less_silica_eV": -1.706, "slab_gap_eV": 4.212, "highest_filled_state_shares": {"Si": 0.0, "O": 0.96, "Hf": 0.03, "P": 0.0, "Dy": 0.01}, "lowest_empty_state_shares": {"Si": 0.0, "O": 0.39, "Hf": 0.6, "P": 0.0, "Dy": 0.0}, "threshold_shift_V": -0.436, "largest_force_left_eV_per_angstrom": 0.114, "dopants": {"Dy": {"effective_coordination_number": 5.47, "oxygen_bond_angstrom": 2.228, "share_of_its_oxygens_on_Si": 0.14, "share_of_its_oxygens_on_Hf": 0.71}, "P": {"effective_coordination_number": 3.93, "oxygen_bond_angstrom": 1.529, "share_of_its_oxygens_on_Si": 0.27, "share_of_its_oxygens_on_Hf": 0.4}}, "Si_O_Si_bridges": 42, "oxygens_on_one_Si": 12, "O_O_bonds": 0}, "structure_from_the_learned_potentials": {"cell_angstrom": [10.5, 10.5, 30.0], "elements": "Si Si O O O Si O Si Si O O Si O O Si O O O O O O Si O O Si Si Si Si O O O Si O O O O Si O Si O O O O O Si O O O Si O O Si O Si O O Si O O O Si O Si O O O O O Si O Si O Hf O Hf O O O O O O O O O Hf Hf Hf Hf O O O O O O O Hf Hf Hf O O O O O Hf Hf O O O O Hf O Hf O O O Hf O Hf Hf O Hf O O Hf O O O O Hf Hf Hf O Hf O O O O O Hf O Hf O O O O P O O O O O O Dy O O O O O P O O O Dy O P Dy Dy P", "tags": "110100111011100001001011010000100110001000000011011111000101111100111011111111111121212121222112112221222221222212122122121212212121112121111222111111111111111111111111", "positions_angstrom": [[10.234, 4.225, 12.316], [5.753, 7.544, 9.638], [6.332, 1.3, 5.317], [2.188, 5.612, 10.189], [5.314, 8.679, 8.524], [4.929, 1.329, 6.171], [4.366, 2.163, 11.29], [7.649, 3.653, 10.597], [9.448, 0.463, 12.045], [9.841, 3.925, 7.044], [6.212, 4.2, 11.253], [6.439, 2.803, 14.726], [7.138, 2.096, 10.828], [1.359, 10.039, 5.564], [8.41, 9.022, 7.511], [3.289, 8.158, 5.744], [5.456, 6.79, 6.54], [8.843, 4.188, 11.534], [3.045, 9.826, 7.757], [9.927, 9.384, 7.082], [4.513, 6.632, 10.138], [8.284, 3.799, 7.506], [2.029, 1.287, 10.485], [9.318, 3.153, 16.131], [10.483, 0.13, 6.209], [0.042, 8.441, 12.208], [7.74, 1.018, 6.091], [6.879, 6.454, 7.235], [4.402, 2.863, 6.251], [0.426, 1.409, 7.079], [9.802, 1.603, 10.944], [3.821, 6.833, 6.523], [3.861, 0.31, 5.48], [3.198, 0.182, 12.654], [0.378, 5.686, 12.203], [8.003, 7.577, 6.906], [0.567, 2.962, 7.47], [3.082, 6.84, 8.001], [0.745, 2.236, 10.517], [7.867, 2.301, 7.078], [8.279, 9.181, 9.103], [9.19, 0.723, 5.338], [6.716, 6.516, 8.854], [3.444, 5.372, 5.897], [4.472, 10.071, 8.53], [1.948, 3.514, 6.896], [6.083, 2.282, 13.255], [4.179, 10.385, 10.089], [2.856, 9.693, 6.126], [9.468, 5.506, 20.103], [9.932, 3.826, 13.864], [3.458, 5.826, 9.197], [6.611, 8.16, 10.853], [9.791, 4.357, 18.948], [8.104, 3.951, 9.098], [0.556, 2.949, 9.088], [3.469, 4.04, 6.846], [0.234, 9.992, 11.813], [7.447, 10.14, 6.873], [9.335, 0.713, 13.643], [5.832, 2.634, 11.689], [10.235, 8.462, 13.818], [1.773, 6.246, 11.617], [0.928, 3.309, 11.73], [3.98, 4.497, 8.351], [5.157, 0.792, 7.704], [1.467, 7.819, 11.704], [8.105, 10.166, 11.58], [3.415, 0.814, 11.205], [7.414, 4.981, 6.81], [8.089, 8.825, 10.684], [9.28, 7.882, 11.299], [7.49, 1.661, 20.513], [6.452, 5.45, 20.108], [7.747, 6.888, 20.531], [8.785, 0.69, 19.24], [4.148, 2.741, 18.954], [2.091, 9.65, 16.658], [2.558, 7.061, 17.33], [4.449, 7.908, 18.664], [9.361, 0.337, 16.771], [2.343, 8.012, 20.897], [2.364, 9.585, 24.674], [5.84, 2.806, 21.014], [2.362, 2.901, 23.149], [4.478, 6.334, 17.02], [5.861, 8.15, 23.154], [9.159, 9.71, 15.04], [4.112, 6.747, 22.668], [3.867, 10.282, 19.326], [9.364, 9.581, 24.679], [7.612, 9.269, 22.862], [2.361, 1.525, 24.621], [0.305, 3.031, 19.189], [9.27, 5.613, 15.495], [4.114, 0.236, 24.246], [5.832, 9.265, 19.265], [8.216, 1.912, 17.363], [2.362, 6.775, 24.624], [0.612, 9.268, 22.859], [0.615, 6.748, 22.668], [6.631, 2.05, 18.637], [0.612, 4.019, 22.856], [5.862, 2.902, 23.149], [7.613, 0.234, 24.247], [2.36, 4.334, 24.675], [7.611, 6.749, 22.668], [2.029, 5.386, 20.419], [4.111, 1.498, 22.665], [7.613, 5.485, 24.248], [0.615, 1.497, 22.663], [9.363, 2.901, 23.148], [9.459, 7.936, 21.096], [5.864, 4.33, 24.678], [9.598, 8.42, 16.593], [4.112, 5.485, 24.25], [7.614, 1.497, 22.664], [2.438, 8.922, 18.4], [0.613, 5.484, 24.247], [9.363, 6.772, 24.622], [0.69, 6.85, 20.53], [4.113, 4.019, 22.861], [5.956, 7.964, 20.955], [9.363, 8.151, 23.153], [2.318, 2.201, 20.849], [4.116, 9.271, 22.857], [9.362, 1.521, 24.617], [6.002, 4.982, 17.142], [2.364, 8.151, 23.152], [9.569, 9.414, 18.379], [0.613, 0.236, 24.245], [4.156, 5.258, 18.802], [4.237, 1.448, 20.422], [0.799, 10.368, 19.29], [5.862, 9.579, 24.683], [7.006, 1.762, 15.783], [9.363, 4.332, 24.676], [9.285, 2.466, 21.117], [5.873, 4.026, 18.808], [0.321, 5.108, 17.949], [0.453, 1.472, 20.454], [5.864, 1.519, 24.616], [7.613, 4.019, 22.859], [5.86, 6.77, 24.624], [2.924, 4.086, 14.162], [6.045, 9.227, 16.028], [0.525, 7.916, 18.744], [4.99, 3.315, 15.308], [4.121, 6.182, 14.914], [6.067, 0.218, 20.631], [7.244, 9.316, 15.06], [8.369, 3.713, 18.545], [4.085, 6.563, 20.482], [5.765, 7.761, 16.319], [7.526, 4.037, 14.585], [3.042, 5.954, 12.635], [1.604, 6.188, 14.678], [6.377, 9.928, 17.37], [2.914, 5.701, 14.158], [7.813, 8.391, 19.083], [2.855, 1.98, 15.488], [3.103, 4.245, 16.623], [0.484, 6.741, 16.514], [4.874, 9.914, 15.353], [3.463, 3.345, 15.459], [2.336, 4.001, 18.789], [2.938, 10.431, 14.782], [9.016, 4.208, 15.079]]}, "structure_after_r2SCAN": {"cell_angstrom": [10.5, 10.5, 30.0], "elements": "Si Si O O O Si O Si Si O O Si O O Si O O O O O O Si O O Si Si Si Si O O O Si O O O O Si O Si O O O O O Si O O O Si O O Si O Si O O Si O O O Si O Si O O O O O Si O Si O Hf O Hf O O O O O O O O O Hf Hf Hf Hf O O O O O O O Hf Hf Hf O O O O O Hf Hf O O O O Hf O Hf O O O Hf O Hf Hf O Hf O O Hf O O O O Hf Hf Hf O Hf O O O O O Hf O Hf O O O O P O O O O O O Dy O O O O O P O O O Dy O P Dy Dy P", "tags": "110100111011100001001011010000100110001000000011011111000101111100111011111111111121212121222112112221222221222212122122121212212121112121111222111111111111111111111111", "positions_angstrom": [[10.297, 4.214, 12.258], [5.755, 7.547, 9.637], [6.332, 1.3, 5.317], [2.187, 5.559, 10.129], [5.314, 8.679, 8.524], [4.929, 1.329, 6.171], [4.39, 2.151, 11.287], [7.679, 3.624, 10.591], [9.508, 0.44, 12.008], [9.841, 3.925, 7.044], [6.258, 4.164, 11.276], [6.567, 2.753, 14.632], [7.154, 2.063, 10.746], [1.359, 10.039, 5.564], [8.41, 9.022, 7.511], [3.289, 8.158, 5.744], [5.456, 6.79, 6.54], [8.888, 4.143, 11.518], [3.045, 9.826, 7.757], [9.927, 9.384, 7.082], [4.515, 6.63, 10.13], [8.284, 3.799, 7.506], [2.063, 1.28, 10.435], [9.452, 3.106, 16.032], [10.483, 0.13, 6.209], [0.092, 8.413, 12.11], [7.74, 1.018, 6.091], [6.879, 6.454, 7.235], [4.402, 2.863, 6.251], [0.426, 1.409, 7.079], [9.844, 1.612, 10.945], [3.821, 6.833, 6.523], [3.861, 0.31, 5.48], [3.197, 0.162, 12.606], [0.401, 5.693, 12.142], [8.003, 7.577, 6.906], [0.567, 2.962, 7.47], [3.082, 6.84, 8.001], [0.784, 2.23, 10.497], [7.867, 2.301, 7.078], [8.279, 9.181, 9.103], [9.19, 0.723, 5.338], [6.716, 6.516, 8.854], [3.444, 5.372, 5.897], [4.472, 10.071, 8.53], [1.948, 3.514, 6.896], [6.194, 2.184, 13.187], [4.208, 10.377, 10.088], [2.856, 9.693, 6.126], [9.599, 5.453, 19.965], [10.063, 3.808, 13.808], [3.472, 5.823, 9.182], [6.612, 8.17, 10.852], [9.916, 4.312, 18.8], [8.104, 3.951, 9.098], [0.556, 2.949, 9.088], [3.469, 4.04, 6.846], [0.26, 9.955, 11.689], [7.447, 10.14, 6.873], [9.478, 0.677, 13.609], [5.876, 2.587, 11.647], [10.367, 8.427, 13.732], [1.796, 6.229, 11.538], [1.005, 3.312, 11.689], [3.98, 4.497, 8.351], [5.157, 0.792, 7.704], [1.5, 7.802, 11.554], [8.141, 10.162, 11.582], [3.433, 0.812, 11.176], [7.414, 4.981, 6.81], [8.093, 8.824, 10.68], [9.279, 7.859, 11.271], [7.624, 1.614, 20.359], [6.58, 5.425, 19.946], [7.878, 6.85, 20.371], [8.951, 0.635, 19.138], [4.302, 2.664, 18.766], [2.151, 9.59, 16.574], [2.694, 7.004, 17.224], [4.599, 7.847, 18.527], [9.506, 0.277, 16.666], [2.476, 7.966, 20.707], [2.501, 9.549, 24.502], [5.971, 2.773, 20.843], [2.499, 2.865, 22.977], [4.608, 6.286, 16.879], [5.998, 8.114, 22.982], [9.267, 9.647, 14.953], [4.249, 6.711, 22.496], [4.001, 10.228, 19.173], [9.5, 9.545, 24.507], [7.748, 9.233, 22.69], [2.498, 1.489, 24.449], [0.412, 2.967, 19.009], [9.363, 5.575, 15.445], [4.251, 0.2, 24.074], [5.965, 9.218, 19.109], [8.372, 1.857, 17.234], [2.499, 6.74, 24.452], [0.749, 9.232, 22.687], [0.752, 6.712, 22.496], [6.789, 1.995, 18.493], [0.749, 3.983, 22.684], [5.999, 2.866, 22.977], [7.75, 0.198, 24.075], [2.497, 4.298, 24.503], [7.747, 6.713, 22.496], [2.181, 5.34, 20.268], [4.248, 1.462, 22.493], [7.75, 5.449, 24.076], [0.752, 1.461, 22.491], [9.499, 2.865, 22.976], [9.6, 7.905, 20.922], [6.0, 4.294, 24.506], [9.682, 8.357, 16.493], [4.249, 5.449, 24.078], [7.75, 1.461, 22.492], [2.567, 8.858, 18.302], [0.75, 5.448, 24.074], [9.5, 6.736, 24.45], [0.823, 6.785, 20.367], [4.25, 3.983, 22.689], [6.09, 7.928, 20.803], [9.499, 8.115, 22.981], [2.445, 2.176, 20.644], [4.252, 9.235, 22.685], [9.499, 1.485, 24.445], [6.135, 4.943, 16.984], [2.5, 8.116, 22.98], [9.704, 9.352, 18.264], [0.75, 0.2, 24.073], [4.296, 5.183, 18.656], [4.374, 1.402, 20.246], [0.945, 10.304, 19.176], [5.999, 9.543, 24.511], [7.135, 1.719, 15.69], [9.5, 4.296, 24.504], [9.418, 2.452, 20.956], [6.022, 3.981, 18.648], [0.472, 5.072, 17.835], [0.569, 1.43, 20.29], [6.0, 1.483, 24.444], [7.75, 3.983, 22.687], [5.996, 6.734, 24.452], [3.07, 4.052, 14.026], [6.156, 9.171, 15.877], [0.649, 7.854, 18.598], [5.122, 3.297, 15.191], [4.225, 6.165, 14.776], [6.196, 0.18, 20.466], [7.349, 9.277, 14.906], [8.482, 3.695, 18.399], [4.233, 6.512, 20.316], [5.899, 7.706, 16.175], [7.653, 3.983, 14.483], [3.088, 5.955, 12.529], [1.7, 6.114, 14.592], [6.492, 9.882, 17.215], [3.011, 5.668, 14.044], [7.934, 8.349, 18.938], [2.996, 1.951, 15.374], [3.222, 4.215, 16.49], [0.603, 6.71, 16.413], [4.961, 9.836, 15.223], [3.598, 3.317, 15.33], [2.477, 3.926, 18.658], [3.014, 10.396, 14.72], [9.129, 4.177, 15.002]]}, "notes_on_the_results": {"known_limit": "Where our DFT code holds a lanthanide's 4f shell in the core, it uses pslibrary's PAW files with an added f projector. That projector was set by agreement with VASP, so a repeat in VASP isn't wholly independent. "}, "run_times": ["melt and quench of 2 cells with the learned potential PET-MAD, 64 runs (168 atoms): 2,572 to 6,268 s each on 4 vCPUs (AMD EPYC, Intel Xeon).", "r²SCAN relaxation in our DFT code, 128 runs (168 atoms): 143 to 1,090 s each on 16 vCPUs (AMD EPYC, Intel Xeon).", "HSE06 single point in our DFT code, 4 runs (168 atoms): 658 to 1,428 s each on 16 vCPUs (AMD EPYC, Intel Xeon)."]}